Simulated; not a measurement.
{"material": "amorphous SiO₂/largely crystalline HfO₂ with an oxide layer of 75% Li and 25% Th", "family": "dipole layers between amorphous silica and largely crystalline hafnia", "design": {"dopant": "Th", "codopant": "Li", "share": 75}, "added_cations_1e14_per_cm2": {"Li": 5.44, "Th": 1.81}, "method": "Learned potentials made this structure. NEP89 quenched the two films, and PET-MAD relaxed them, and then, with every mass set to 25 u, melted the middle of the stack at 5000 K, held it at 3200 K for 4.5 ps, cooled it to 1400 K in 9 ps and then to 100 K, and relaxed it. r²SCAN at 500 eV (PAW, Γ point, dipole correction) then relaxed it for up to 12 steps, towards 0.12 eV/Å. Atoms tagged 0 stayed where the potentials put them, and those tagged 2 moved as one body. The undoped stacks' and crystalline oxides' values were calculated beforehand in the DFT code, with the same PAW files. A threshold shift is the vacuum step of a blank, which is the same stack with a layer of HfO₂, less this stack's.", "check_against_measurements": "This method missed its check: for six elements, differences between mean shifts were 0.32 V off, where 0.25 was allowed and predicting no change gives 0.44. That supports a large change's direction, and not its size. The other quantities are unchecked. No measured shift was compared for Li. No measured shift was compared for Th.", "limits": "There is no silicon channel, gate metal or fixed charge, and the layer was put at the interface by hand. The potentials have no explicit long-range electrostatics. PET-MAD's energies favour large dipoles more than r²SCAN's do, so it probably exaggerates differences between layers. The slab's free faces can set its gap. The melt's height is fixed by an assumed volume for each oxide, which the added thickness mostly repeats.", "note": "This is one small glass. Its step scatters from glass to glass by 0.6 to 1.2 V, depending on the layer, so only the mean of many is a prediction. A state's shares are as the DFT code divides it among the atoms, and another division would give other shares.", "zero_of_the_shifts": "The blank only adds HfO₂ to HfO₂, which should shift nothing, yet its vacuum step lies 0.26 ± 0.05 V from that of the stack with no layer, for an unknown cause. So the zero of these shifts is unsure by about that much, and those from the blank were mostly more negative than the measured ones.", "threshold_shift_of_all_cells_V": {"mean": -0.895, "standard_error": 0.072, "cells": 128, "mean_from_the_stack_with_no_layer": -0.631}, "r2SCAN": {"vacuum_step_hafnia_less_silica_eV": -1.009, "slab_gap_eV": 4.457, "highest_filled_state_shares": {"O": 0.95, "Si": 0.0, "Hf": 0.05, "Li": 0.0, "Th": 0.0}, "lowest_empty_state_shares": {"O": 0.44, "Si": 0.0, "Hf": 0.36, "Li": 0.02, "Th": 0.17}, "threshold_shift_V": -0.387, "largest_force_left_eV_per_angstrom": 0.092, "dopants": {"Li": {"effective_coordination_number": 3.12, "oxygen_bond_angstrom": 1.945, "share_of_its_oxygens_on_Si": 0.53, "share_of_its_oxygens_on_Hf": 0.63}, "Th": {"effective_coordination_number": 4.62, "oxygen_bond_angstrom": 2.295, "share_of_its_oxygens_on_Si": 0.4, "share_of_its_oxygens_on_Hf": 0.6}}, "Si_O_Si_bridges": 41, "oxygens_on_one_Si": 14, "O_O_bonds": 0}, "structure_from_the_learned_potentials": {"cell_angstrom": [10.5, 10.5, 28.0], "elements": "O O Si O Si O O O O O Si Si O O O O O O O Si O O Si O O O O O Si O O O O Si O Si O Si O O Si O O O Si O O O Si O Si Si Si Si Si O O O O O O O O O Si Si Si Si O Si O Si O O O Hf O O O O O O O Hf Hf O O O O O Hf Hf O O O O O O Hf Hf O O Hf O Hf O O Hf Hf O Hf Hf O O Hf O Hf O O Hf O O O O O O Hf O Hf O O Hf O O O Hf O Hf Hf O O Hf Hf O O O Li Li O O Th Th Li Li O Li O Li O", "tags": "111011001000011111000100110010101011101010011011010000000011000001111111212212121112222111212211112111111221122112221222212122221122111211222112111111111111111", "positions_angstrom": [[1.963, 1.324, 10.394], [10.368, 4.7, 9.545], [1.232, 0.62, 9.152], [2.556, 7.418, 8.591], [2.322, 2.631, 13.076], [10.07, 8.346, 15.093], [2.048, 0.667, 7.764], [3.734, 3.728, 5.831], [1.315, 9.592, 9.72], [0.396, 8.59, 7.547], [4.088, 7.032, 8.241], [5.14, 9.681, 6.712], [4.251, 5.845, 7.154], [1.977, 8.049, 16.387], [7.251, 10.239, 14.997], [10.266, 3.86, 13.947], [0.111, 7.334, 9.656], [7.434, 4.182, 12.337], [7.866, 5.01, 7.442], [4.957, 4.532, 6.515], [5.914, 10.472, 7.914], [8.217, 10.486, 9.199], [1.022, 4.642, 8.404], [4.654, 8.32, 7.451], [4.016, 2.651, 10.201], [6.393, 8.977, 10.139], [7.579, 8.41, 7.742], [7.849, 2.363, 8.181], [10.264, 2.239, 14.045], [9.134, 9.117, 5.67], [1.04, 1.664, 13.237], [1.551, 3.405, 7.493], [7.04, 4.408, 9.772], [1.189, 8.236, 8.895], [5.825, 8.976, 12.609], [10.29, 6.034, 10.551], [3.807, 7.393, 11.916], [7.139, 3.821, 8.261], [4.284, 4.878, 11.295], [9.204, 5.132, 5.299], [3.137, 3.985, 10.586], [6.347, 9.361, 5.636], [3.873, 10.435, 6.039], [2.399, 4.769, 9.371], [5.686, 9.921, 11.32], [7.524, 7.031, 5.555], [6.313, 6.338, 11.606], [2.095, 3.665, 11.811], [2.306, 0.413, 6.181], [4.214, 10.38, 10.76], [7.704, 5.474, 5.893], [7.001, 9.549, 8.737], [0.225, 5.644, 5.686], [2.143, 3.384, 5.951], [7.676, 8.526, 6.117], [5.615, 3.677, 7.732], [6.231, 4.824, 5.487], [2.024, 1.841, 5.447], [4.912, 6.707, 9.544], [8.68, 2.185, 10.704], [0.423, 7.21, 5.23], [0.58, 5.734, 7.28], [1.295, 9.807, 5.515], [1.266, 4.502, 5.122], [0.193, 8.676, 5.955], [4.748, 6.406, 11.111], [7.421, 5.198, 11.11], [8.761, 1.509, 9.271], [8.697, 6.178, 10.953], [1.079, 7.694, 15.037], [3.51, 1.639, 12.566], [3.482, 1.307, 10.959], [9.169, 6.857, 21.044], [2.473, 4.987, 16.717], [7.419, 9.61, 22.817], [5.672, 8.321, 22.437], [4.002, 0.023, 19.136], [2.173, 4.338, 20.854], [4.984, 8.008, 17.954], [3.923, 1.927, 22.876], [3.642, 3.016, 18.695], [0.262, 0.289, 19.219], [8.901, 2.565, 18.182], [9.175, 3.079, 22.442], [0.421, 0.494, 21.343], [5.677, 4.329, 20.857], [0.425, 1.928, 22.871], [4.293, 10.069, 14.817], [5.71, 0.601, 17.249], [6.111, 2.396, 13.832], [9.17, 8.322, 22.436], [9.228, 9.379, 18.852], [3.916, 9.612, 22.812], [7.42, 7.17, 22.864], [7.493, 0.176, 19.28], [0.883, 3.303, 17.79], [4.395, 2.38, 15.967], [4.642, 5.68, 14.323], [7.421, 5.738, 21.337], [8.305, 8.872, 15.836], [7.626, 8.45, 17.906], [6.911, 7.376, 15.689], [5.83, 9.654, 18.712], [9.508, 5.065, 16.734], [3.746, 1.437, 17.625], [3.918, 7.172, 22.863], [3.921, 4.367, 22.809], [2.293, 4.563, 18.758], [0.045, 1.487, 17.551], [0.416, 9.613, 22.808], [3.919, 5.741, 21.337], [6.404, 6.63, 17.474], [7.555, 5.623, 18.939], [7.425, 1.925, 22.878], [3.922, 0.494, 21.349], [0.423, 4.368, 22.805], [4.051, 4.395, 15.68], [5.675, 9.58, 20.859], [2.172, 6.86, 21.04], [5.675, 3.076, 22.444], [2.174, 1.608, 21.055], [0.92, 6.09, 14.839], [5.671, 6.854, 21.047], [9.247, 10.365, 17.06], [2.168, 9.584, 20.854], [9.173, 4.333, 20.854], [2.174, 3.079, 22.44], [5.674, 1.604, 21.062], [5.651, 0.914, 15.073], [0.066, 2.135, 15.641], [9.172, 1.608, 21.058], [7.422, 0.491, 21.35], [0.464, 5.44, 19.241], [0.201, 8.13, 18.622], [2.016, 0.523, 17.302], [2.17, 8.324, 22.433], [5.459, 4.959, 17.011], [7.573, 2.158, 12.394], [0.42, 5.743, 21.332], [7.426, 4.366, 22.812], [9.165, 9.583, 20.857], [9.256, 4.494, 18.594], [0.581, 4.376, 15.805], [0.421, 7.172, 22.859], [2.082, 8.175, 13.843], [2.533, 3.547, 14.39], [1.891, 7.524, 12.101], [0.951, 5.064, 13.121], [8.95, 1.481, 13.594], [0.741, 6.136, 11.782], [4.356, 8.005, 14.117], [2.172, 8.877, 18.384], [5.163, 4.304, 18.973], [7.34, 7.915, 11.58], [3.808, 5.714, 19.26], [7.547, 1.373, 17.831], [6.488, 0.773, 11.524], [5.761, 4.371, 13.249], [10.32, 1.321, 8.844]]}, "structure_after_r2SCAN": {"cell_angstrom": [10.5, 10.5, 28.0], "elements": "O O Si O Si O O O O O Si Si O O O O O O O Si O O Si O O O O O Si O O O O Si O Si O Si O O Si O O O Si O O O Si O Si Si Si Si Si O O O O O O O O O Si Si Si Si O Si O Si O O O Hf O O O O O O O Hf Hf O O O O O Hf Hf O O O O O O Hf Hf O O Hf O Hf O O Hf Hf O Hf Hf O O Hf O Hf O O Hf O O O O O O Hf O Hf O O Hf O O O Hf O Hf Hf O O Hf Hf O O O Li Li O O Th Th Li Li O Li O Li O", "tags": "111011001000011111000100110010101011101010011011010000000011000001111111212212121112222111212211112111111221122112221222212122221122111211222112111111111111111", "positions_angstrom": [[1.967, 1.294, 10.418], [10.351, 4.691, 9.532], [1.229, 0.629, 9.157], [2.556, 7.418, 8.591], [2.385, 2.567, 13.177], [10.188, 8.206, 15.322], [2.048, 0.667, 7.764], [3.734, 3.728, 5.831], [1.278, 9.598, 9.709], [0.396, 8.59, 7.547], [4.088, 7.032, 8.241], [5.14, 9.681, 6.712], [4.251, 5.845, 7.154], [2.075, 7.897, 16.619], [7.38, 10.075, 15.211], [10.323, 3.733, 14.184], [0.155, 7.303, 9.692], [7.431, 4.114, 12.361], [7.866, 5.01, 7.442], [4.957, 4.532, 6.515], [5.914, 10.472, 7.914], [8.222, 10.488, 9.185], [1.022, 4.642, 8.404], [4.654, 8.32, 7.451], [3.995, 2.626, 10.23], [6.412, 8.973, 10.143], [7.579, 8.41, 7.742], [7.849, 2.363, 8.181], [10.327, 2.11, 14.214], [9.134, 9.117, 5.67], [1.115, 1.59, 13.384], [1.551, 3.405, 7.493], [7.033, 4.39, 9.78], [1.189, 8.236, 8.895], [5.854, 8.91, 12.61], [10.291, 6.0, 10.572], [3.81, 7.328, 11.987], [7.139, 3.821, 8.261], [4.262, 4.854, 11.299], [9.204, 5.132, 5.299], [3.102, 3.945, 10.646], [6.347, 9.361, 5.636], [3.873, 10.435, 6.039], [2.364, 4.729, 9.424], [5.704, 9.893, 11.346], [7.524, 7.031, 5.555], [6.304, 6.284, 11.624], [2.118, 3.608, 11.919], [2.306, 0.413, 6.181], [4.238, 10.354, 10.769], [7.704, 5.474, 5.893], [7.001, 9.549, 8.737], [0.225, 5.644, 5.686], [2.143, 3.384, 5.951], [7.676, 8.526, 6.117], [5.615, 3.677, 7.732], [6.231, 4.824, 5.487], [2.024, 1.841, 5.447], [4.89, 6.716, 9.566], [8.661, 2.156, 10.734], [0.423, 7.21, 5.23], [0.58, 5.734, 7.28], [1.295, 9.807, 5.515], [1.266, 4.502, 5.122], [0.193, 8.676, 5.955], [4.737, 6.369, 11.126], [7.415, 5.143, 11.136], [8.757, 1.512, 9.283], [8.694, 6.127, 10.98], [1.188, 7.543, 15.277], [3.545, 1.574, 12.595], [3.488, 1.272, 10.986], [9.283, 6.616, 21.297], [2.59, 4.791, 16.936], [7.533, 9.368, 23.07], [5.786, 8.079, 22.691], [4.116, -0.173, 19.366], [2.288, 4.096, 21.107], [5.118, 7.813, 18.221], [4.037, 1.686, 23.129], [3.775, 2.799, 18.954], [0.394, 0.075, 19.443], [9.053, 2.353, 18.422], [9.29, 2.837, 22.695], [0.535, 0.252, 21.596], [5.791, 4.087, 21.11], [0.539, 1.686, 23.124], [4.452, 9.952, 14.959], [5.828, 0.415, 17.469], [6.235, 2.258, 13.99], [9.284, 8.08, 22.689], [9.348, 9.19, 19.097], [4.031, 9.37, 23.065], [7.535, 6.928, 23.117], [7.608, -0.028, 19.534], [1.031, 3.085, 17.959], [4.532, 2.242, 16.189], [4.738, 5.577, 14.511], [7.535, 5.497, 21.591], [8.416, 8.708, 16.071], [7.747, 8.268, 18.147], [7.068, 7.187, 15.925], [5.948, 9.469, 18.949], [9.634, 4.876, 16.988], [3.885, 1.258, 17.838], [4.032, 6.93, 23.117], [4.035, 4.125, 23.062], [2.416, 4.334, 18.993], [0.186, 1.277, 17.734], [0.531, 9.371, 23.061], [4.034, 5.499, 21.591], [6.531, 6.452, 17.696], [7.66, 5.406, 19.168], [7.539, 1.684, 23.132], [4.036, 0.252, 21.603], [0.537, 4.126, 23.058], [4.15, 4.253, 15.855], [5.789, 9.338, 21.112], [2.286, 6.618, 21.293], [5.79, 2.834, 22.697], [2.288, 1.366, 21.308], [1.006, 5.939, 15.069], [5.785, 6.612, 21.3], [9.356, 10.184, 17.301], [2.283, 9.342, 21.107], [9.288, 4.091, 21.107], [2.288, 2.838, 22.693], [5.788, 1.363, 21.315], [5.794, 0.787, 15.272], [0.11, 1.93, 15.813], [9.286, 1.366, 21.311], [7.537, 0.249, 21.604], [0.586, 5.182, 19.497], [0.3, 7.916, 18.888], [2.153, 0.342, 17.529], [2.284, 8.082, 22.686], [5.537, 4.823, 17.205], [7.625, 2.087, 12.469], [0.534, 5.501, 21.585], [7.54, 4.124, 23.065], [9.279, 9.341, 21.11], [9.368, 4.283, 18.84], [0.687, 4.207, 16.028], [0.536, 6.93, 23.113], [2.163, 8.01, 14.043], [2.668, 3.416, 14.522], [1.889, 7.405, 12.259], [0.812, 5.051, 13.289], [9.023, 1.401, 13.648], [0.704, 6.052, 11.843], [4.434, 7.894, 14.163], [2.265, 8.696, 18.652], [5.289, 4.123, 19.203], [7.337, 7.871, 11.576], [3.9, 5.506, 19.503], [7.697, 1.158, 18.087], [6.509, 0.738, 11.587], [5.9, 4.324, 13.48], [10.325, 1.351, 8.862]]}, "run_times": ["melt and quench of 2 cells with the learned potential PET-MAD, 64 runs (159 atoms): 2,558 to 6,768 s each on 4 vCPUs (AMD EPYC, Intel Xeon).", "r²SCAN relaxation, 128 runs (159 atoms): 116 to 1,027 s each on 16 vCPUs (AMD EPYC, Intel Xeon).", "HSE06 single point, 4 runs (159 atoms): 545 to 753 s each on 16 vCPUs (Intel Xeon)."]}